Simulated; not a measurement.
{"formula": "La2Au3Ga4Ge", "space_group": "P-4m2", "property": "relaxed structure and formation energy", "method": {"name": "r²SCAN", "program": "our DFT code", "known_error": "On alloys and other crystals with few anions or none in our tests, it missed measured formation enthalpies by 0.05 eV per atom and volumes by 1.5% on average. Its competing phases and elements may have used any of our builds. Put on one zero, their energies agreed within 0.13 meV per atom in nine of ten, but about one magnetic run in fifty ended in another state."}, "notes": ["A learned potential took the relaxation's first steps, and DFT finished it. No distortion of lower symmetry was looked for, except any that an order of spins or orbitals brings, so the crystal may be unstable against one.", "The values with spin–orbit coupling rest on a further run, with no atom moved. All the others leave it out. In our tests on six compounds, our DFT code and VASP differed by 0.01 eV per atom on average in the coupling's effect on the formation energy.", "The hull is built from a list of measured and predicted phases of these elements, in the same method. Most of those were relaxed by a learned potential and then loosely by DFT, which in a few left the potential's cell as it was.", "In our tests the cohesive energies of 22 transition metals missed by 0.4 eV per atom on average, and a compound carries its elements' errors in proportion.", "The states at the Fermi level are averaged over about 0.1 eV.", "A label such as Au1 counts that element's sites, in the structure's order.", "The formation energy is relative to double hcp La, fcc Au, α-Ga and diamond Ge.", "Our list of phases has no other structure of this formula, so none was compared."], "values": {"formation_energy_eV_per_atom": -0.72, "energy_above_hull_meV_per_atom": 12, "cohesive_energy_eV_per_atom": 4.06, "band_gap_eV": 0.0, "states_at_fermi_level_per_eV_per_atom": 0.36, "unenhanced_sommerfeld_coefficient_mJ_per_K2_per_mol_of_atoms": 0.86, "density_g_per_cm3": 9.75, "volume_Å3_per_atom": 20.79, "magnetic_order": "none", "formation_energy_with_spin_orbit_eV_per_atom": -0.742, "band_gap_with_spin_orbit_eV": 0.0, "states_at_fermi_level_with_spin_orbit_per_eV_per_atom": 0.37, "dimensions_of_bonding": 3, "is_polar": false, "nearest_neighbours_Å": {"Au–Ga": 2.5, "Ga–Ge": 2.62, "La–Ga": 3.39}, "neighbours": {"La": "8 Ga (4 at 3.39 and 4 at 3.44 Å), 6 Au (4 at 3.41 and 2 at 3.42 Å) and 2 Ge at 3.42 Å", "Au1": "4 Ga at 2.62 Å, 4 Ge at 3.16 Å and 4 La at 3.42 Å [distorted cuboctahedron]", "Au2": "5 Ga (1 at 2.50 and 4 at 2.60 Å) and 4 La at 3.41 Å", "Ga1 and Ga2": "4 Au at 2.60 Å, 4 Ga at 3.16 Å and 4 La at 3.44 Å", "Ga3": "3 Au (1 at 2.50 and 2 at 2.62 Å), 2 Ge at 2.62 Å and 4 La at 3.39 Å", "Ge": "4 Ga at 2.62 Å, 4 Au at 3.16 Å and 4 La at 3.42 Å [distorted cuboctahedron]"}, "lowest_mixture_of_other_formulas": [{"formula": "La2Au3Ga5", "space_group": "Ibam", "share_of_atoms": 0.733, "formation_energy_eV_per_atom": -0.757, "structure_is_from": "Alexandria"}, {"formula": "LaAu2GaGe", "space_group": "P4/nmm", "share_of_atoms": 0.167, "formation_energy_eV_per_atom": -0.732, "structure_is_from": "OQMD"}, {"formula": "La3Au2Ge4", "space_group": "C2/m", "share_of_atoms": 0.06, "formation_energy_eV_per_atom": -0.928, "structure_is_from": "Alexandria"}, {"formula": "Ge", "share_of_atoms": 0.04}], "energy_above_that_mixture_meV_per_atom": 12}, "structure": {"cell": {"a": 4.466, "c": 10.422}, "sites": [["La", "2g", 0, 0.5, 0.2491], ["Au", "1a", 0, 0, 0], ["Au", "2g", 0, 0.5, 0.6277], ["Ga", "1c", 0.5, 0.5, 0.5], ["Ga", "1d", 0, 0, 0.5], ["Ga", "2g", 0, 0.5, 0.868], ["Ge", "1b", 0.5, 0.5, 0]], "relaxed_in": "r²SCAN", "before_relaxation": {"source": "a calculated one from the Alexandria database", "space_group": "P-4m2", "cell": {"a": 4.51, "c": 10.485}, "sites": [["La", "2g", 0, 0.5, 0.2484], ["Au", "1a", 0, 0, 0], ["Au", "2g", 0, 0.5, 0.6289], ["Ga", "1c", 0.5, 0.5, 0.5], ["Ga", "1d", 0, 0, 0.5], ["Ga", "2g", 0, 0.5, 0.8693], ["Ge", "1b", 0.5, 0.5, 0]]}}, "notes_on_the_results": {"notes": ["No lower state came from starting with parallel or opposed spins."]}, "run_times": {"relaxation_and_ground_state": ["The learned potential PET-MAD, first guess at the structure, which DFT may not use (10 atoms): 10 s on 4 vCPUs (Intel Xeon).", "Our DFT code, r²SCAN single point, 8 runs (10 atoms): from 11 s (75 k-points, spin-polarised) to 33 s (192 k-points, spin-polarised, light settings) on 4 vCPUs (AMD EPYC), summing to 2.8 min.", "Our DFT code, r²SCAN single point, 4 runs (20 atoms, spin-polarised, light settings): from 20 s (98 k-points) to 40 s (96 k-points) on 16 vCPUs (AMD EPYC), summing to 1.8 min.", "Our DFT code, r²SCAN relaxation (10 atoms, 196 k-points, 4 steps): 9 s on 16 vCPUs (AMD EPYC).", "Our DFT code, r²SCAN single point with band energies (10 atoms, 256 k-points, bands at 121 k-points): 16 s on 16 vCPUs (AMD EPYC).", "Our DFT code, r²SCAN single point with density of states (10 atoms, 147 k-points, 1,176-point k-mesh for the density of states): 13 s on 16 vCPUs (AMD EPYC).", "Our DFT code, r²SCAN+SOC single point with density of states (10 atoms, 147 k-points, 1,176-point k-mesh for the density of states): 46 s on 16 vCPUs (AMD EPYC).", "Together these used 63 vCPU-minutes."]}}